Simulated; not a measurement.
{"formula": "TlAg(BF4)2", "space_group": "R-3", "property": "spin–orbit splittings at the band edges", "method": {"name": "r²SCAN with spin–orbit coupling", "program": "dft", "known_error": "In our tests on 11 semiconductors with no atom heavier than tellurium, r²SCAN's split-off energies were typically 5% under the measured ones (in Carrier and Wei, arXiv:cond-mat/0403409), while its gaps are usually too narrow, and its spin splittings have had only one test against measurement (Sakano et al., arXiv:1205.3005)."}, "notes": ["The bands, and so the gap, were made self-consistent with spin–orbit coupling, with no atom moved.", "The crystal has an inversion, which with time reversal keeps every level twofold, so no band's spins are split.", "Coordinates of k are in the reciprocal axes of the conventional cell.", "The remaining notes are on the crystal's structure and ground state.", "r²SCAN puts Cu's and Ag's filled d levels too high, so such a compound's gap is typically 1 to 2 eV too narrow, and can close.", "With spin–orbit coupling a gap in r²SCAN is usually too narrow, so it needn't be nearer the real one than the gap without."], "values": {"r²SCAN_gap_without_the_coupling_eV": 4.24, "r²SCAN_gap_with_the_coupling_eV": 4.07, "valence_top_at": "zone-boundary point k = (0, 0.5, 1)", "conduction_bottom_at": "zone-boundary point k = (0, 0, 1.5)", "valence_spin_splitting_meV": 0, "valence_spin_splitting_coefficient_α_eV_Å": 0, "conduction_spin_splitting_meV": 0, "conduction_spin_splitting_coefficient_α_eV_Å": 0}, "structure": {"cell": {"a": 5.096, "c": 23.097}, "sites": [["Tl", "3a", 0, 0, 0], ["Ag", "3b", 0, 0, 0.5], ["B", "6c", 0, 0, 0.2486], ["F", "6c", 0, 0, 0.3096], ["F", "18f", 0.0345, 0.2757, 0.7711]], "relaxed_in": "r²SCAN", "starting_structure": "a calculated one from the Alexandria database"}, "ground_state": {"method": "r²SCAN", "program": "dft", "energy_above_hull_meV_per_atom": 13, "magnetic_order": "none"}, "notes_on_the_results": {"notes": ["Without the coupling, neither edge is a threefold level that lies clear of the other bands, so no split-off energy is given."]}, "run_times": {"this_property": ["r²SCAN+SOC single point with band energies (12 atoms, 64 k-points, with a search for the band edges over many further k-points): 7 s on 16 vCPUs (AMD EPYC)."]}}